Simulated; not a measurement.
{"material": "GaN with B on 16.7% of the cation sites, stress-free", "wanted": "its permittivity, stiffness and piezoelectric constants", "series": ["GaN with 8 X on cation sites, in a cell of 48 formula units, stress-free: the element X changes", "Wurtzites with 8 B on cation sites, in a cell of 48 formula units, stress-free: the host changes", "GaN with n B on cation sites, in a cell of 48 formula units, stress-free: the number n changes"], "method": "Plane-wave PAW DFT in our DFT code, at 0 K, in a neutral periodic cell of 48 formula units, Ga40B8N48, with a smooth cutoff centred at 570 eV (510 in HSE06). Structures were searched with the learned potential PET-MAD, and relaxed on the forces of r²SCAN+rVV10. The cations are in one fixed quasi-random arrangement. The cell's a and c are relaxed, and it keeps its hexagonal shape. Values in r²SCAN, PBEsol, LDA and HSE06 are each relaxed again in that functional, on its own lattice. Gaps are between the last filled and the first empty level on four k-points that include Γ, after a search for lower electronic states. Optical permittivities and Born charges are by perturbation theory, on k-points that our DFT code refines. The ions' harmonic response, the stiffness and the Berry phases are by finite differences on a shifted 2×2×2 k-mesh, and in HSE06 on those four points.", "definitions": "Permittivities are relative and at fixed strain, stiffnesses are at fixed field, and piezoelectric constants are the proper ones. All are those of one domain, with no part from moving walls, hopping defects or a change of phase. Axis 3 is c, from a cation to the anion that it bonds along c, and the tensors are averaged about it. d33f = e33/C33 and e31f = e31 − e33·C13/C33 are a clamped film's, kt² = e33²/(e33² + ε₀·ε33·C33), and the sound speed is the longitudinal one at open circuit. The effective polar frequency is that at which one vibration with all the Born charges' strength would give the ions' part of the permittivity. The shifts are means along axis 3, for a field or a strain along it, and linearity is tested only there. Coordinations are Hoppe's effective ones.", "known_errors": ["Mean errors of r²SCAN+rVV10 against measurements at room temperature, with marks that were set beforehand: undoped wurtzites' stiffness, 5% on 15 values (mark 10%); undoped wurtzites' piezoelectric constants, 17% on 6 values (mark 20%); undoped wurtzites' static permittivity, 8% on 5 values (mark 15%); d33 in wurtzite alloys other than AlScN, 57% on 4 values (mark 30%), which misses; their gain in d33, 37% on 6 changes with doping (mark 50%); wurtzites' optical permittivity, 12% on 11 values (mark 10%) and 37% on 5 changes with doping (mark 50%), which misses.", "For GaN alone, the sizes were off by these amounts: static permittivity +0 to +1% (2 values); stiffness −2 to +5% (5 values); optical permittivity +1% (1 value).", "Most alloys' measured values are films' or resonators', and laboratories differ by up to about half, so that error may not all be the method's. Strained films, GaN's piezoelectric constants and hosts other than AlN, GaN and ZnO weren't checked against measurements.", "Against denser k-meshes, in three alloys, the semilocal permittivities, stiffnesses and e33 moved by 0.2% at most, and the shears' e by under 2%.", "In 8 polar cells VASP, along our DFT code's patterns of shifts, differed on average by 12.6% in the ions' part of ε33, 1.2% in e33 and 0.3% in C33.", "In 12 nitride alloys, the standard deviation between two or three quasi-random arrangements was 0 to 8% in e33, 1 to 12% in d33f and 0 to 5% in ε33."], "doubts": ["Some of these results are doubtful; see the notes after them."], "phases": {"wurtzite": {"static_permittivity_33": {"r²SCAN+rVV10": 11.84, "r²SCAN": 11.77, "PBEsol": 12.87, "LDA": 13.41, "HSE06": 11.25}, "static_permittivity_11": {"r²SCAN+rVV10": 9.95, "r²SCAN": 10.05, "PBEsol": 10.34, "LDA": 9.99, "HSE06": 9.6}, "optical_permittivity_33": {"r²SCAN+rVV10": 5.6, "r²SCAN": 5.59, "PBEsol": 6.06, "LDA": 5.82, "HSE06": 5.29}, "optical_permittivity_11": {"r²SCAN+rVV10": 5.35, "r²SCAN": 5.34, "PBEsol": 5.77, "LDA": 5.6, "HSE06": 5.09}, "e33_C_per_m2": {"r²SCAN+rVV10": -0.02, "r²SCAN": 0.03, "PBEsol": -0.34, "LDA": -1.14, "HSE06": 0.17}, "e31_C_per_m2": {"r²SCAN+rVV10": -0.41, "r²SCAN": -0.37, "PBEsol": -0.43, "LDA": -0.28, "HSE06": -0.41}, "e15_C_per_m2": {"r²SCAN+rVV10": -0.22, "r²SCAN": -0.18, "PBEsol": -0.24, "LDA": -0.26, "HSE06": -0.22}, "d33_pm_per_V": {"r²SCAN+rVV10": 0.4, "r²SCAN": 0.4, "PBEsol": -0.6, "LDA": -4.0, "HSE06": 0.9}, "d31_pm_per_V": {"r²SCAN+rVV10": -0.8, "r²SCAN": -0.8, "PBEsol": -0.7, "LDA": 0.3, "HSE06": -0.9}, "d15_pm_per_V": {"r²SCAN+rVV10": -2.0, "r²SCAN": -1.6, "PBEsol": -2.3, "LDA": -2.4, "HSE06": -1.9}, "d33f_pm_per_V": {"r²SCAN+rVV10": -0.06, "r²SCAN": 0.07, "PBEsol": -0.95, "LDA": -3.72, "HSE06": 0.41}, "e31f_C_per_m2": {"r²SCAN+rVV10": -0.4, "r²SCAN": -0.38, "PBEsol": -0.34, "LDA": 0.16, "HSE06": -0.45}, "thickness_coupling_kt2_percent": {"r²SCAN+rVV10": 0.0, "r²SCAN": 0.0, "PBEsol": 0.3, "LDA": 3.5, "HSE06": 0.1}, "C33_GPa": {"r²SCAN+rVV10": 396, "r²SCAN": 399, "PBEsol": 354, "LDA": 307, "HSE06": 408}, "C11_GPa": {"r²SCAN+rVV10": 406, "r²SCAN": 402, "PBEsol": 387, "LDA": 409, "HSE06": 410}, "C12_GPa": {"r²SCAN+rVV10": 144, "r²SCAN": 140, "PBEsol": 136, "LDA": 147, "HSE06": 142}, "C13_GPa": {"r²SCAN+rVV10": 102, "r²SCAN": 99, "PBEsol": 97, "LDA": 118, "HSE06": 102}, "C44_GPa": {"r²SCAN+rVV10": 109, "r²SCAN": 109, "PBEsol": 103, "LDA": 111, "HSE06": 112}, "sound_speed_along_c_km_per_s": {"r²SCAN+rVV10": 8.15, "r²SCAN": 8.2, "PBEsol": 7.72, "LDA": 7.21, "HSE06": 8.28}, "gap_eV": {"r²SCAN+rVV10": 2.68, "r²SCAN": 2.62, "PBEsol": 2.28, "LDA": 2.58, "HSE06": 3.46}, "lattice_constants_A": {"r²SCAN+rVV10": [3.07, 5.04], "r²SCAN": [3.076, 5.052], "PBEsol": [3.074, 5.044], "LDA": [3.049, 4.984], "HSE06": [3.075, 5.043]}, "what_explains_them_in_r²SCAN+rVV10": {"c_over_a": 1.641, "mean_u": 0.3784, "least_and_most_buckling_of_a_column_A": [0.28, 0.86], "volume_per_cation_site_A3": 20.57, "density_g_per_cm3": 5.966, "by_element": {"Ga": {"coordination": 4.0, "bond_A": 1.934, "bader_charge_e": 1.66, "born_charge_11_33_e": [2.61, 2.77], "shift_against_N_pm_per_MV_per_cm": 0.25, "shift_against_N_pm_per_percent_of_strain": 0.65}, "B": {"coordination": 3.8, "bond_A": 1.624, "bader_charge_e": 2.21, "born_charge_11_33_e": [2.4, 2.42], "shift_against_N_pm_per_MV_per_cm": 0.28, "shift_against_N_pm_per_percent_of_strain": -0.96}, "N": {"coordination": 3.4, "bond_A": 1.828, "bader_charge_e": -1.75, "born_charge_11_33_e": [-2.58, -2.71]}}, "largest_shear_stress_that_the_held_shape_leaves_GPa": 0.8, "effective_polar_frequency_11_33_per_cm": [582, 522], "ions'_part_of_the_permittivity_33": {"linear": 6.25, "between fields of ±1 MV/cm": 6.25}, "with_the_ions_clamped": {"e33_C_per_m2": -0.9, "C33_GPa": 502}, "ions'_part_of_e33_C_per_m2": {"linear": 0.87, "between strains of ±0.5%": 0.84}}}}, "changes": {"from": "GaN, stress-free", "the wurtzite phase's static permittivity along c": {"r²SCAN+rVV10": 1.3, "r²SCAN": 1.14, "PBEsol": 1.68, "LDA": 2.71, "HSE06": 0.97, "methods_agree_on_the_sign": "yes"}, "the wurtzite phase's e33, in C/m²": {"r²SCAN+rVV10": -0.81, "r²SCAN": -0.7, "PBEsol": -1.09, "LDA": -1.95, "HSE06": -0.6, "methods_agree_on_the_sign": "yes"}, "the wurtzite phase's d33 with its plane clamped, in pm/V": {"r²SCAN+rVV10": -2.02, "r²SCAN": -1.75, "PBEsol": -2.91, "LDA": -5.7, "HSE06": -1.51, "methods_agree_on_the_sign": "yes"}, "the wurtzite phase's thickness coupling kt², in %": {"r²SCAN+rVV10": -1.6, "r²SCAN": -1.4, "PBEsol": -1.2, "LDA": 1.8, "HSE06": -1.5, "methods_agree_on_the_sign": "no"}, "the wurtzite phase's C33, in GPa": {"r²SCAN+rVV10": -8, "r²SCAN": 0, "PBEsol": -28, "LDA": -102, "HSE06": 7, "methods_agree_on_the_sign": "no"}}, "r²SCAN+rVV10_structure_of_the_wurtzite_phase": {"cell_A": [[9.211, 0.0, 0.0], [0.0, 10.636, 0.0], [0.0, 0.0, 10.08]], "fractional_positions": {"Ga": "0.9973 0.9977 0.0021; 0.1687 0.2522 0.0009; 0.9965 0.1726 0.2511; 0.1686 0.4243 0.2476; 0.0065 0.9990 0.5023; 0.1747 0.2506 0.5010; 0.0004 0.1667 0.7518; 0.1806 0.4273 0.7474; 0.9936 0.4985 0.0070; 0.1777 0.7458 0.0009; 0.9965 0.6639 0.2517; 0.1756 0.9098 0.2590; 0.0037 0.5020 0.4958; 0.1836 0.7415 0.5021; 0.0052 0.6662 0.7529; 0.1776 0.9077 0.7444; 0.3404 0.9995 0.0001; 0.5004 0.2501 0.9940; 0.3363 0.1625 0.2572; 0.5019 0.4292 0.2478; 0.4904 0.2561 0.5072; 0.3349 0.1699 0.7441; 0.3406 0.5071 0.9876; 0.5022 0.7501 0.0068; 0.5002 0.9071 0.2510; 0.4897 0.7425 0.4939; 0.4965 0.9116 0.7506; 0.8288 0.2484 0.0077; 0.6632 0.1730 0.2448; 0.6550 0.0034 0.5007; 0.8304 0.2537 0.4954; 0.6596 0.1710 0.7569; 0.8257 0.4162 0.7492; 0.6670 0.4998 0.0077; 0.8232 0.7534 0.0080; 0.8233 0.9151 0.2475; 0.6558 0.5009 0.4950; 0.8285 0.7517 0.4977; 0.6555 0.6599 0.7507; 0.8255 0.9180 0.7577", "B": "0.3353 0.9970 0.5024; 0.4972 0.4281 0.7482; 0.3402 0.6562 0.2478; 0.3343 0.5008 0.4593; 0.3452 0.6586 0.7492; 0.6645 0.0004 0.0018; 0.8325 0.4240 0.2563; 0.6690 0.6586 0.2573", "N": "0.0015 0.9949 0.1941; 0.1706 0.2527 0.1927; 0.0026 0.1699 0.4401; 0.1931 0.4281 0.4428; 0.0017 0.9932 0.6932; 0.1659 0.2561 0.6891; 0.9987 0.1672 0.9432; 0.1660 0.4219 0.9418; 0.9772 0.4897 0.2013; 0.1939 0.7343 0.1971; 0.0041 0.6741 0.4406; 0.1928 0.9213 0.4523; 0.9977 0.4986 0.6856; 0.1958 0.7288 0.6944; 0.9972 0.6710 0.9470; 0.1696 0.9148 0.9366; 0.3361 0.9968 0.1874; 0.4943 0.2603 0.1856; 0.3354 0.1422 0.4497; 0.4714 0.4267 0.4386; 0.3369 0.0019 0.6652; 0.4966 0.2798 0.6983; 0.3325 0.1650 0.9335; 0.5057 0.4169 0.9174; 0.3351 0.5228 0.1839; 0.5000 0.7245 0.2038; 0.3347 0.6399 0.4141; 0.4762 0.9213 0.4456; 0.3592 0.5132 0.7067; 0.4789 0.7379 0.6897; 0.3418 0.6724 0.9124; 0.5229 0.9249 0.9469; 0.6620 0.0027 0.1667; 0.8291 0.2781 0.1995; 0.6578 0.1724 0.4358; 0.8314 0.4215 0.4172; 0.6601 0.0029 0.6884; 0.8301 0.2479 0.6863; 0.6661 0.1443 0.9501; 0.8295 0.4139 0.9378; 0.6859 0.5108 0.2060; 0.8058 0.7379 0.2007; 0.6636 0.6674 0.4168; 0.8288 0.9223 0.4378; 0.6444 0.4894 0.6888; 0.8280 0.7476 0.6897; 0.6653 0.6643 0.9386; 0.8092 0.9277 0.9516"}}, "notes_on_the_results": {"doubts": ["The methods disagree widely on the wurtzite phase's d33 with its plane clamped, in pm/V: from -3.72 to 0.41."]}, "run_times": ["one phase's search with PET-MAD, and its r²SCAN+rVV10 relaxations in our DFT code (96 atoms): 242 s on 4 vCPUs (AMD EPYC).", "one phase's search with PET-MAD, and its r²SCAN+rVV10 relaxations in our DFT code (96 atoms): 132 s on 8 vCPUs (AMD EPYC).", "r²SCAN+rVV10 relaxations and responses to fields and strains, for 1 phase, in our DFT code (96 atoms): 111 s on one H200.", "the phases relaxed again in r²SCAN, in our DFT code, with steps from PET-MAD (96 atoms): 46 s on 4 vCPUs (AMD EPYC).", "r²SCAN relaxations and responses to fields and strains, for 1 phase, in our DFT code (96 atoms): 76 s on one H200.", "the phases relaxed again in PBEsol, in our DFT code, with steps from PET-MAD (96 atoms): 48 s on 4 vCPUs (AMD EPYC).", "PBEsol relaxations and responses to fields and strains, for 1 phase, in our DFT code (96 atoms): 60 s on one H100.", "the phases relaxed again in LDA, in our DFT code, with steps from PET-MAD (96 atoms): 60 s on 4 vCPUs (AMD EPYC).", "LDA relaxations and responses to fields and strains, for 1 phase, in our DFT code (96 atoms): 51 s on one H200.", "HSE06 relaxations and responses to fields and strains, for 1 phase, in our DFT code (96 atoms): 193 s on one H200."]}